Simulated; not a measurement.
{"formula": "Cu2Al3", "space_group": "R-3m", "property": "relaxed structure and formation energy", "method": {"name": "r²SCAN", "program": "dft", "known_error": "On alloys and other crystals with few anions or none in our tests, it missed measured formation enthalpies by 0.05 eV per atom and volumes by 1.5% on average. Its competing phases and elements may have used any of our builds. Put on one zero, their energies agreed within 0.13 meV per atom in nine of ten, but about one magnetic run in fifty ended in another state."}, "notes": ["A learned potential took the relaxation's first steps, and DFT finished it. No distortion of lower symmetry was looked for, except any that an order of spins or orbitals brings, so the crystal may be unstable against one.", "The hull is built from a list of measured and predicted phases of these elements, in the same method. Most of those were relaxed by a learned potential and then loosely by DFT, which in a few left the potential's cell as it was.", "In our tests the cohesive energies of 22 transition metals missed by 0.4 eV per atom on average, and a compound carries its elements' errors in proportion.", "The states at the Fermi level are averaged over about 0.1 eV.", "A label such as Al1 counts that element's sites, in the structure's order.", "The formation energy is relative to fcc Cu and fcc Al."], "structure": {"cell": {"a": 2.796, "c": 30.788}, "sites": [["Cu", "6c", 0, 0, 0.3987], ["Al", "3a", 0, 0, 0], ["Al", "6c", 0, 0, 0.2036]], "relaxed_in": "r²SCAN", "before_relaxation": {"source": "a calculated one from the Alexandria database", "space_group": "R-3m", "cell": {"a": 2.847, "c": 30.769}, "sites": [["Cu", "6c", 0, 0, 0.3984], ["Al", "3a", 0, 0, 0], ["Al", "6c", 0, 0, 0.2042]]}}, "values": {"formation_energy_eV_per_atom": -0.1, "energy_above_hull_meV_per_atom": 122, "cohesive_energy_eV_per_atom": 3.81, "band_gap_eV": 0.0, "states_at_fermi_level_per_eV_per_atom": 0.3, "unenhanced_sommerfeld_coefficient_mJ_per_K2_per_mol_of_atoms": 0.71, "density_g_per_cm3": 4.97, "volume_Å3_per_atom": 13.9, "magnetic_order": "none", "dimensions_of_bonding": 3, "is_polar": false, "nearest_neighbours_Å": {"Cu–Al": 2.56}, "neighbours": {"Cu": "6 Al (3 at 2.56 and 3 at 2.58 Å) and 6 Cu at 2.80 Å [cuboctahedron]", "Al1": "6 Cu at 2.58 Å and 6 Al at 2.80 Å [cuboctahedron]", "Al2": "3 Cu at 2.56 Å and 9 Al (3 at 2.79 and 6 at 2.80 Å) [cuboctahedron]"}, "lowest_mixture_of_other_formulas": [{"formula": "CuAl2", "space_group": "Fm-3m", "share_of_atoms": 0.6, "formation_energy_eV_per_atom": -0.211, "structure_is_from": "the Materials Project"}, {"formula": "CuAl", "space_group": "C2/m", "share_of_atoms": 0.4, "formation_energy_eV_per_atom": -0.238, "structure_is_from": "the Materials Project"}], "energy_above_that_mixture_meV_per_atom": 122}, "notes_on_the_results": {"notes": ["Another structure of this formula, one from the Materials Project in space group P-3m1, lies 92 meV per atom below the crystal. That structure has a formation energy of −0.192 eV per atom and 14.6 Å³ per atom, and is listed with 5 atoms in its primitive cell. On its own mesh of k-points, that structure's gap is zero in r²SCAN. The Materials Project or the COD lists a sample in that space group.", "No lower state came from starting with parallel spins."]}, "run_times": {"relaxation_and_ground_state": ["The learned potential PET-MAD, first guess at the structure, which DFT may not use (5 atoms): 8 s on 4 vCPUs (AMD EPYC).", "r²SCAN single point, 5 runs (5 atoms): from 5 s (578 k-points, light settings) to 10 s (1,568 k-points) on 4 vCPUs (Intel Xeon), summing to 41 s.", "r²SCAN relaxation (5 atoms, 675 k-points, 5 steps): 12 s on 4 vCPUs (Intel Xeon).", "r²SCAN relaxation (5 atoms, 1,568 k-points, 4 steps): 11 s on 16 vCPUs (Intel Xeon).", "r²SCAN single point with band energies (5 atoms, 675 k-points, bands at 315 k-points): 18 s on 4 vCPUs (Intel Xeon).", "Together these used 8.2 vCPU-minutes."]}}